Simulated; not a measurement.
{"step": "CH3N(CH3)CH2CHN(CH3)CH3* + O* → CH3N(CH3)CH2CN(CH3)CH3* + OH*", "face": "Ni(111)", "about": "Part of a network of reactions for the thermal atomic layer deposition of Ni on itself. The slab was cut from the crystal at rev-vdW-DF2's lattice (a = 3.497 Å), and is 6.1 Å thick, with its lowest 50% of atoms held. It's a magnet in rev-vdW-DF2, with up to 0.7 μB on an atom, and the learned potentials that proposed its structures take no spin. In rev-vdW-DF2's tests of this slab with Cl, CO and an adatom, a finer k-mesh than the energies' moved an energy of adsorption by up to 0.01 eV (0.8%), a wider cell (where the site was the same) by 0.007 eV (0.4%), and more held layers by 0.01 eV (0.6%), where the percentages are of those energies' mean size. r²SCAN+rVV10 makes the clean slab a stronger magnet than rev-vdW-DF2 does (0.81 μB an atom against 0.65), and can stand apart on it: counted from CH₄ and H₂, it puts a C atom 0.48 eV higher, against at most 0.13 on the pure metals without spin.", "method": "Plane-wave PAW DFT in our DFT code. rev-vdW-DF2 made the structures and vibrations, from starts that learned potentials proposed, and r²SCAN+rVV10, optB88-vdW and RPBE are single points on those structures. optB88-vdW is close kin to rev-vdW-DF2, so their agreement shows little, and RPBE has no dispersion, so it binds large fragments too weakly. A star marks what is adsorbed. Each fragment is alone in its cell on a clean face, where a film that grows is crowded and rough. Energies are electronic, with no zero-point energy unless they say so. The slab is Ni64, with its lowest 32 atoms held, in a cell of 0.85 nm² by 25 Å, with a dipole correction. Its k-mesh is 2×2 shifted for structures and 3×3 shifted for energies, which are extrapolated from a Gaussian smearing of 0.2 eV. Each energy had a search for lower electronic states. rev-vdW-DF2's also tested for a magnet, and the other methods have spin only where it found one. Wavenumbers are with the slab held still, so by the reduced mass the stretch of a bond to one of its atoms is too low, by up to about half where that atom is much the lighter. Reactants and products are each at their lowest found, and apart, from runs that aren't among those timed here. Atoms count as bonded within 1.22 times the sum of their covalent radii plus 0.1 Å, and hollows of different stacking aren't told apart.", "search": "The learned potential PET-MAD began 18 scans and 40 guesses with the bonds half made, and refined the lowest, which it also tried at 24 other places. Another learned potential climbed from 32 copies of the lowest tops. DFT tried 2 of the lowest paths, and a lower one may exist. Moves between sites and conformers are taken to be faster than the step. One calculator jumped between all these structures, which is the likely cause of any warning on its trajectory's energy.", "known_errors": ["Against 15 barriers of small molecules on Ru, Rh, Ir and NiAl, derived from measurements (three are those of functionals that match molecular beams, one of them RPBE), the mean absolute error was 0.41 eV (46% of the mean size) in rev-vdW-DF2, 0.50 (55%) in r²SCAN+rVV10, 0.35 (39%) in optB88-vdW and 0.16 (18%) in RPBE. On average rev-vdW-DF2 put the 7 from the gas 0.56 eV (77%) too low, the 5 splittings on the surface 0.29 eV (31%) too low and the 3 recombinations 0.28 eV (22%) too high. In rev-vdW-DF2, 29 differences between them of over 0.2 eV (0.87 on average) were 58% off, and 86% had the right sign. So rev-vdW-DF2 missed our pass mark (0.2 eV and 25%, with differences under 50% off and 85% right in sign). RPBE met it. Trends between faces are barely tested. No measured case had a halogen, a precursor or a large ligand, or was on Mo or a silicide.", "A random 162 steps were searched again on PET-MAD alone, about three times as hard and from another seed. In rev-vdW-DF2 its top was over 0.1 eV lower (about 14% of a typical barrier) in 24, and that much higher in 11. Only 10 of the lower ones were converged saddles that lead to the products, and those were at most 0.5 eV lower.", "As a test of the program alone, VASP made r²SCAN+rVV10 single points on the same structures for 1099 steps of smaller fragments without spin. Its barriers differed from our DFT code's by a mean 0.004 eV (0.6% of their mean size), and by at most 0.03."], "outcome": "The top is a saddle that was converged on DFT's forces, with a negative curvature along its mode. DFT relaxations from its two sides gave the structures before and after it. Those could stop at 0.05 eV/Å, so either may be a shelf and no true minimum.", "top_above_the_reactants_eV": {"rev-vdW-DF2": 1.27, "r²SCAN+rVV10": 1.13, "optB88-vdW": 1.35, "RPBE": 1.34, "range": "0.22 eV, 17% of their mean size (0.22 eV without RPBE)"}, "reaction_energy_eV": {"rev-vdW-DF2": 0.0, "r²SCAN+rVV10": -0.22, "optB88-vdW": 0.05, "RPBE": 0.02, "range": "0.27 eV, of values near zero (0.27 eV without RPBE)", "signs": "differ"}, "rates": {"about": "By transition-state theory, at kT/h over the highest in free energy of the top and the two sides, with no tunnelling, diffusion or count of equivalent paths. Where two fragments meet, a constant is per site, and is to be multiplied by both coverages. The adsorbate's atoms vibrate harmonically on a rigid slab, with imaginary modes and those under 50 cm⁻¹ raised to that, which understates the entropy of what is loosely bound.", "°C": [200, 300, 400], "forward": {"rev-vdW-DF2_zero_point_change_to_the_top_eV": -0.17, "rev-vdW-DF2_prefactor_over_the_top_at_300_°C_per_s": "1.4e+13", "log10_rate_constant_per_s": {"rev-vdW-DF2": [1.3, 3.5, 5.0], "r²SCAN+rVV10": [2.9, 4.7, 6.1], "optB88-vdW": [0.5, 2.8, 4.4], "RPBE": [0.6, 2.9, 4.5], "range": [2.4, 1.9, 1.7], "range_without_RPBE": [2.4, 1.9, 1.7]}}, "backward": {"rev-vdW-DF2_zero_point_change_to_the_top_eV": -0.11, "rev-vdW-DF2_prefactor_over_the_top_at_300_°C_per_s": "4.0e+12", "log10_rate_constant_per_s": {"rev-vdW-DF2": [0.1, 2.3, 3.9], "r²SCAN+rVV10": [-0.7, 1.6, 3.3], "optB88-vdW": [-0.1, 2.1, 3.7], "RPBE": [-0.3, 1.9, 3.5], "range": [0.8, 0.7, 0.6], "range_without_RPBE": [0.8, 0.7, 0.6]}}}, "in_rev-vdW-DF2": {"apart": {"CH3N(CH3)CH2CHN(CH3)CH3*": "N to 1 Ni (×2); C to 1 Ni", "O*": "O to 3 Ni", "CH3N(CH3)CH2CN(CH3)CH3*": "N to 1 Ni (×2); C to 2 Ni", "OH*": "O to 3 Ni"}, "along_the_path": {"before": {"eV_against_the_top_on_the_structures_mesh": -0.96, "parting_C10–H11_Å": 1.1, "forming_H11–O24_Å": 2.12, "bonded": "N to 1 Ni (×2); C to 1 Ni; O to 3 Ni"}, "top": {"eV_against_the_top_on_the_structures_mesh": 0.0, "parting_C10–H11_Å": 1.51, "forming_H11–O24_Å": 1.28, "bonded": "N to 1 Ni (×2); C to 2 Ni; H to 1 Ni; O to 3 Ni"}, "after": {"eV_against_the_top_on_the_structures_mesh": -0.95, "parting_C10–H11_Å": 4.36, "forming_H11–O24_Å": 0.97, "bonded": "N to 1 Ni (×2); C to 2 Ni; O to 3 Ni"}}, "at_the_top": {"bonds_to_the_slab_Å": {"N5–Ni(s)": [2.04], "C10–Ni(s)": [2.01, 2.02], "H11–Ni(s)": [1.71], "N15–Ni(s)": [2.15], "O24–Ni(s)": [1.89, 1.91, 2.16]}, "own_bonds_Å": {"C1–N5": 1.48, "N5–C6": 1.48, "N5–C10": 1.49, "C10–C12": 1.53, "C12–N15": 1.49, "N15–C16": 1.49, "N15–C20": 1.48}, "bader_charge_e": -0.93, "bader_charges_e": {"C1": 0.28, "N5": -0.92, "C6": 0.29, "C10": -0.11, "C12": 0.3, "N15": -0.91, "C16": 0.27, "C20": 0.28, "O24": -0.97}, "work_function_eV": {"clean": 5.33, "with_it": 3.51}, "d_band_centre_of_the_bonded_atoms_when_clean_eV": -1.46, "moment_of_the_cell_μB": {"clean": 41.45, "with_it": 41.14}, "largest_move_of_a_slab_atom_Å": 0.23, "wavenumbers_cm-1": "1586i 91 102 108 123 168 187 201 212 213 249 279 288 309 315 323 346 388 425 433 453 456 507 528 564 784 843 909 931 971 988 993 1021 1066 1078 1099 1114 1138 1153 1158 1201 1218 1250 1321 1369 1379 1395 1402 1408 1410 1417 1420 1429 1433 1436 1440 1449 1498 2825 2861 2877 2878 2884 2942 2948 2952 2956 2976 2981 3005 3006 3054", "structure_Å": "C1 0.00 0.00 2.87; H2 -0.94 -0.57 2.92; H3 0.34 0.24 3.90; H4 0.76 -0.61 2.37; N5 -0.24 1.24 2.09; C6 -1.19 2.09 2.85; H7 -1.42 3.00 2.27; H8 -2.12 1.52 3.00; H9 -0.77 2.37 3.83; C10 0.99 1.95 1.65; H11 0.67 3.43 1.64; C12 2.08 2.00 2.72; H13 2.49 0.99 2.89; H14 1.67 2.34 3.70; N15 3.22 2.89 2.34; C16 3.11 4.20 3.02; H17 3.92 4.85 2.67; H18 2.15 4.68 2.79; H19 3.20 4.06 4.12; C20 4.48 2.27 2.82; H21 4.62 1.28 2.35; H22 4.46 2.16 3.92; H23 5.33 2.92 2.54; O24 0.56 4.68 1.37; Ni(s) -0.71 0.91 0.14; Ni(s) 1.78 0.95 0.09; Ni(s) 0.59 3.02 -0.01; Ni(s) 3.15 3.08 0.20; Ni(s) 1.83 5.26 0.07; Ni(s) -0.71 5.26 0.09"}}, "run_times": ["a search for a fragment's poses with the learned potential PET-MAD (87 atoms): 477 s on 16 vCPUs (Intel Xeon).", "a search for a step's saddles with the learned potential PET-MAD (88 atoms): 2,025 s on 16 vCPUs (Intel Xeon).", "rev-vdW-DF2 search for a saddle and its ends in our DFT code, with the learned potential PET-MAD choosing the steps (88 atoms): 2,392 s on 16 vCPUs (Intel Xeon).", "rev-vdW-DF2 relaxation of a slab in our DFT code (64 atoms): 78 s on 16 vCPUs (AMD EPYC).", "rev-vdW-DF2 single point on a slab in our DFT code, with a search for lower electronic states, 3 runs (64 to 88 atoms): 123 to 237 s each on 16 vCPUs (AMD EPYC).", "r²SCAN+rVV10 single point on a slab in our DFT code, with a search for lower electronic states, 2 runs (64 to 88 atoms): 859 to 1,234 s each on 16 vCPUs (AMD EPYC, Intel Xeon).", "optB88-vdW single point on a slab in our DFT code, with a search for lower electronic states, 2 runs (64 to 88 atoms): 181 to 463 s each on 16 vCPUs (AMD EPYC, Intel Xeon).", "RPBE single point on a slab in our DFT code, with a search for lower electronic states, 2 runs (64 to 88 atoms): 187 to 195 s each on 16 vCPUs (AMD EPYC, Intel Xeon).", "searches for saddles and their ends with a learned potential, and not DFT (88 atoms): 20 s on one shared H100.", "rev-vdW-DF2 force constants of an adsorbate by finite differences in our DFT code, 4 runs (88 atoms): 711 to 1,708 s each on 16 vCPUs (AMD EPYC, Intel Xeon)."]}